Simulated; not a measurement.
{"formula": "Ti8C3N3S2", "space_group": "P-3m1", "property": "relaxed structure and formation energy", "method": {"name": "r²SCAN", "program": "dft", "known_error": "On compounds other than oxides and halides in our tests, it missed measured formation enthalpies by 0.06 eV per atom and volumes by 1.6% on average. Its competing phases and elements may have used any of our builds. Put on one zero, their energies agreed within 0.13 meV per atom in nine of ten, but about one magnetic run in fifty ended in another state."}, "notes": ["A learned potential took the relaxation's first steps, and DFT finished it. No distortion of lower symmetry was looked for, except any that an order of spins or orbitals brings, so the crystal may be unstable against one.", "The hull is built from a list of measured and predicted phases of these elements, in the same method. Most of those were relaxed by a learned potential and then loosely by DFT, which in a few left the potential's cell as it was.", "In our tests the cohesive energies of 22 transition metals missed by 0.4 eV per atom on average, and a compound carries its elements' errors in proportion.", "The states at the Fermi level are averaged over about 0.1 eV.", "A label such as Ti1 counts that element's sites, in the structure's order.", "Our list of phases has no other structure of this formula, so none was compared."], "values": {"formation_energy_eV_per_atom": -1.506, "energy_above_hull_meV_per_atom": 73, "cohesive_energy_eV_per_atom": 6.54, "band_gap_eV": 0.0, "states_at_fermi_level_per_eV_per_atom": 0.29, "unenhanced_sommerfeld_coefficient_mJ_per_K2_per_mol_of_atoms": 0.69, "density_g_per_cm3": 4.96, "volume_Å3_per_atom": 11.0, "magnetic_order": "none", "dimensions_of_bonding": 3, "is_polar": false, "nearest_neighbours_Å": {"Ti–C": 2.09, "Ti–N": 2.11, "Ti–S": 2.47}, "neighbours": {"Ti1": "3 C at 2.09 Å, 3 S at 2.50 Å and 10 Ti (3 at 2.98, 6 at 3.11 and 1 at 3.45 Å) [TiC₃S₃ octahedron, angles 77 to 96°]", "Ti2": "3 N at 2.11 Å, 3 S at 2.47 Å and 10 Ti (3 at 2.87, 6 at 3.11 and 1 at 3.45 Å) [TiN₃S₃ octahedron, angles 78 to 95°]", "Ti3": "6 C (3 at 2.16 and 3 at 2.22 Å) and 12 Ti (3 at 2.98, 3 at 2.99 and 6 at 3.11 Å) [TiC₆ octahedron]", "Ti4": "6 N (3 at 2.12 and 3 at 2.18 Å) and 12 Ti (3 at 2.87, 3 at 3.06 and 6 at 3.11 Å) [TiN₆ octahedron, angles 88 to 94°]", "C1 and C2": "6 Ti at 2.09 to 2.22 Å", "N1": "6 Ti at 2.18 Å", "N2": "6 Ti (3 at 2.11 and 3 at 2.12 Å)", "S": "6 Ti (3 at 2.47 and 3 at 2.50 Å)"}, "lowest_mixture_of_other_formulas": [{"formula": "Ti2CS", "space_group": "P6_3/mmc", "share_of_atoms": 0.5, "formation_energy_eV_per_atom": -1.427, "structure_is_from": "the Materials Project"}, {"formula": "Ti3CN2", "space_group": "Immm", "share_of_atoms": 0.25, "formation_energy_eV_per_atom": -1.657, "structure_is_from": "Alexandria"}, {"formula": "Ti6CN5", "space_group": "C2/m", "share_of_atoms": 0.25, "formation_energy_eV_per_atom": -1.805, "structure_is_from": "Alexandria"}], "energy_above_that_mixture_meV_per_atom": 73}, "structure": {"cell": {"a": 3.108, "c": 21.03}, "sites": [["Ti", "2c", 0, 0, 0.1702], ["Ti", "2c", 0, 0, 0.3342], ["Ti", "2d", "1/3", "2/3", 0.0569], ["Ti", "2d", "1/3", "2/3", 0.441], ["C", "1a", 0, 0, 0], ["C", "2d", "1/3", "2/3", 0.8806], ["N", "1b", 0, 0, 0.5], ["N", "2d", "1/3", "2/3", 0.6131], ["S", "2d", "1/3", "2/3", 0.2533]], "relaxed_in": "r²SCAN", "before_relaxation": {"source": "a calculated one from the Open Quantum Materials Database", "space_group": "P-3m1", "cell": {"a": 3.103, "c": 21.155}, "sites": [["Ti", "2c", 0, 0, 0.1695], ["Ti", "2c", 0, 0, 0.3334], ["Ti", "2d", "1/3", "2/3", 0.0567], ["Ti", "2d", "1/3", "2/3", 0.4409], ["C", "1a", 0, 0, 0], ["C", "2d", "1/3", "2/3", 0.8818], ["N", "1b", 0, 0, 0.5], ["N", "2d", "1/3", "2/3", 0.6138], ["S", "2d", "1/3", "2/3", 0.2521]]}}, "notes_on_the_results": {"notes": ["Through its 0 to 6 C, 0 to 6 N and 0 to 3 S, each Ti shares a face with 0 to 1 Ti, edges with 9 to 12 Ti, and corners with 6 to 9 Ti (Ti–C/S/N–Ti 138 to 180°).", "The formation energy is relative to ω-Ti (lower in r²SCAN than its usual form), graphite, N₂ molecules and orthorhombic S₈.", "No lower state came from starting with parallel or opposed spins."]}, "run_times": {"relaxation_and_ground_state": ["The learned potential PET-MAD, first guess at the structure, which DFT may not use (16 atoms): 12 s on 4 vCPUs (Intel Xeon).", "r²SCAN single point, 10 runs (16 atoms): from 9 s (225 k-points, light settings) to 22 s (225 k-points, spin-polarised, light settings) on 4 vCPUs, summing to 2.6 min.", "r²SCAN single point, 3 runs: from 7 s (16 atoms, 729 k-points) to 20 s (32 atoms, 144 k-points, spin-polarised, light settings) on 16 vCPUs (AMD EPYC), summing to 39 s.", "r²SCAN relaxation (16 atoms, 288 k-points, 6 steps): 7 s on 16 vCPUs (AMD EPYC).", "r²SCAN single point with band energies (16 atoms, 338 k-points, bands at 192 k-points): 13 s on 16 vCPUs (AMD EPYC).", "Together these used 27 vCPU-minutes."]}}